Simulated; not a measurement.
{"formula": "Cd5Mn3Cl16", "space_group": "Cm", "property": "orbital make-up of the electronic states", "method": {"name": "r²SCAN+U+rVV10 (U = 1.7 eV on Mn), with Löwdin's projections of the states", "program": "our DFT code", "known_error": "In our tests on eleven compounds of Cr to Ni, VASP's U, which acts on other orbitals than our DFT code's, gave the d states 1 to 9 points more of the valence edge, in one made the lowest empty state another band's, and moved the d states' centre up by up to 0.4 eV and the anion's p down by up to 0.6 in the five where those were compared, while another choice of orbitals often changes a share by 10 to 60% of itself."}, "notes": ["Our DFT code projects the states on free atoms' orbitals, made orthogonal by Löwdin's method, and our own script averages over energy, so counts and shares are approximate.", "A shell's centre is the mean energy of the middle 80% of its filled states, over all its element's atoms, and its marks are the means around their 10% and 90% points. Its count includes its share of the bonds, so a formally empty shell has one too.", "In our tests against measurement (in arXiv:1505.05245 and arXiv:2007.11150), r²SCAN put the d states of Zn and Cd 1.6 to 3.2 eV too high.", "Energies are from the valence-band top, and states are counted down to −12 eV, or −17 for Cd 4d and Cl 3p. A shell may have gaps between its marks, so its centre is a mean and needn't be a level. Weight in a distant band can pull a mark far out, and the centre too.", "The U lowers the filled states of the shell that it acts on and raises the empty ones, so these figures depend on its size.", "The shares of the highest filled and the lowest empty state are means over any states that are degenerate with them. Those within 0.3 eV can differ, since a flatter band nearby can outweigh that state.", "The remaining notes are on the crystal's structure and ground state.", "In our tests on five chlorides and bromides, the gap in r²SCAN with a U was up to 1.5 eV too narrow.", "r²SCAN+U+rVV10 can choose the wrong magnetic order, or give one to a crystal that really has none."], "caution": "Some of these results are doubtful; see the notes after them.", "values": {"filled_shells": {"Cd 4d": {"electrons_per_atom": 10.0, "centre_eV": -7.19, "lower_mark_eV": -7.4, "upper_mark_eV": -6.6}, "Mn 3d": {"electrons_per_atom": 5.2, "centre_eV": -2.7, "lower_mark_eV": -4.0, "upper_mark_eV": -0.5}, "Cl 3p": {"electrons_per_atom": 5.6, "centre_eV": -2.24, "lower_mark_eV": -4.1, "upper_mark_eV": -0.9}}, "shares_within_0.3_eV_of_the_valence_band_top_percent": {"Cl 3p": 65, "Mn 3d": 33, "the rest": 1}, "shares_within_0.3_eV_of_the_conduction_band_bottom_percent": {"Cl 3p": 16, "Mn 3d": 2, "the rest": 82}, "shares_of_the_highest_filled_state_percent": {"Cl 3p": 67, "Mn 3d": 32}, "shares_of_the_lowest_empty_state_percent": {"Cl 3p": 13, "Mn 3d": 1, "the rest": 86}, "other_spins_edge_below_the_valence_band_top_eV": 0.09, "other_spins_edge_above_the_conduction_band_bottom_eV": 0.02, "top_and_bottom_have_opposite_spins": false}, "structure": {"cell": {"a": 13.024, "b": 7.499, "c": 11.881, "beta": 90.47}, "sites": [["Cd", "2a", 0, 0, 0], ["Cd", "2a", 0.1669, 0, 0.736], ["Cd", "2a", 0.5003, 0, 0.2333], ["Cd", "4b", 0.4159, 0.2476, 0.4999], ["Mn", "2a", 0.6632, 0, 0.5001], ["Mn", "4b", 0.2475, 0.2477, 0.001], ["Cl", "2a", 0.1703, 0, 0.1208], ["Cl", "2a", 0.3237, 0, 0.879], ["Cl", "2a", 0.3383, 0, 0.3699], ["Cl", "2a", 0.5039, 0, 0.6234], ["Cl", "2a", 0.6698, 0, 0.1176], ["Cl", "2a", 0.826, 0, 0.3831], ["Cl", "2a", 0.8263, 0, 0.8865], ["Cl", "2a", 0.9924, 0, 0.6275], ["Cl", "4b", 0.0815, 0.2633, 0.374], ["Cl", "4b", 0.089, 0.2424, 0.875], ["Cl", "4b", 0.2474, 0.2593, 0.621], ["Cl", "4b", 0.4093, 0.2556, 0.1223]], "relaxed_in": "r²SCAN+U+rVV10 (U = 1.7 eV on Mn)", "starting_structure": "a calculated one from the Alexandria database"}, "ground_state": {"method": "r²SCAN+U+rVV10", "program": "our DFT code", "energy_above_hull_meV_per_atom": 10, "magnetic_order": "ferrimagnetic", "kind_of_order_is_decided_in_this_method": false}, "notes_on_the_results": {"notes": ["The rest of the states lies in shells that aren't named, such as most elements' outer s, or in no orbital, as between the atoms. At the conduction-band bottom it is so large that the named shells are a poor description. Most metals' empty p shells aren't projected on, so their neighbours' counts and shares take in part of that weight.", "The remaining notes are on the crystal's structure and ground state.", "The magnetic order is undecided, since the lowest states are too close to rank with confidence."]}, "run_times": {"this_property": ["Our DFT code, r²SCAN+U+rVV10 single point with density of states (24 atoms, 48 k-points, 405-point k-mesh for the density of states, spin-polarised): 8.3 min on 16 vCPUs (Intel Xeon)."]}}